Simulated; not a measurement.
{"formula": "Ag3AlS3", "space_group": "P2_1/c", "property": "orbital make-up of the electronic states", "method": {"name": "r²SCAN, with Löwdin's projections of the states", "program": "our DFT code", "known_error": "In our tests on 61 crystals, our DFT code and VASP agreed within 0.05 eV on a centre and 1 point on a share nine times in ten, but another choice of orbitals often changes a share by 10 to 60% of itself, and typically moves a centre by 0.1 eV, or by 0.3 for an early metal's d and 0.7 for a metal's p."}, "notes": ["Our DFT code projects the states on free atoms' orbitals, made orthogonal by Löwdin's method, and our own script averages over energy, so counts and shares are approximate.", "A shell's centre is the mean energy of the middle 80% of its filled states, over all its element's atoms, and its marks are the means around their 10% and 90% points. Its count includes its share of the bonds, so a formally empty shell has one too.", "Energies are from the valence-band top, and states are counted down to −12 eV, or −17 for Al 3p and S 3p. A shell may have gaps between its marks, so its centre is a mean and needn't be a level. Weight in a distant band can pull a mark far out, and the centre too.", "The shares of the highest filled and the lowest empty state are means over any states that are degenerate with them. Those within 0.3 eV can differ, since a flatter band nearby can outweigh that state.", "The remaining notes are on the crystal's structure and ground state.", "r²SCAN puts Cu's and Ag's filled d levels too high, so such a compound's gap is typically 0.6 to 1.1 eV too narrow, and can close."], "caution": "Some of these results are doubtful; see the notes after them.", "values": {"filled_shells": {"Ag 4d": {"electrons_per_atom": 9.8, "centre_eV": -3.56, "lower_mark_eV": -4.9, "upper_mark_eV": -1.9}, "Al 3p": {"electrons_per_atom": 1.7, "centre_eV": null, "lower_mark_eV": null, "upper_mark_eV": -2.0}, "S 3p": {"electrons_per_atom": 4.9, "centre_eV": -3.25, "lower_mark_eV": -5.6, "upper_mark_eV": -0.8}}, "shares_within_0.3_eV_of_the_valence_band_top_percent": {"S 3p": 62, "Ag 4d": 33, "Al 3p": 1, "the rest": 4}, "shares_within_0.3_eV_of_the_conduction_band_bottom_percent": {"S 3p": 17, "Ag 4d": 7, "the rest": 76}, "shares_of_the_highest_filled_state_percent": {"S 3p": 64, "Ag 4d": 33, "the rest": 2}, "shares_of_the_lowest_empty_state_percent": {"S 3p": 11, "Ag 4d": 7, "the rest": 82}}, "structure": {"cell": {"a": 6.446, "b": 6.67, "c": 13.316, "beta": 92.47}, "sites": [["Ag", "4e", 0.0394, 0.1137, 0.1925], ["Ag", "4e", 0.3172, 0.0553, 0.917], ["Ag", "4e", 0.3456, 0.678, 0.7972], ["Al", "4e", 0.145, 0.5952, 0.0791], ["S", "4e", 0.2104, 0.0606, 0.4316], ["S", "4e", 0.2642, 0.068, 0.7191], ["S", "4e", 0.2673, 0.5948, 0.5863]], "relaxed_in": "r²SCAN", "starting_structure": "a calculated one from the Alexandria database"}, "ground_state": {"method": "r²SCAN", "program": "our DFT code", "energy_above_hull_meV_per_atom": 41, "magnetic_order": "none"}, "notes_on_the_results": {"notes": ["Part of Al 3p lies far down, among the s bands, which pull its lower mark down to −13.3 eV, and can pull its centre too, which comes out at −7.25 eV, so neither is given as a value.", "The rest of the states lies in shells that aren't named, such as most elements' outer s, or in no orbital, as between the atoms. At the conduction-band bottom it is so large that the named shells are a poor description. Most metals' empty p shells aren't projected on, so their neighbours' counts and shares take in part of that weight."]}, "run_times": {"this_property": ["Our DFT code, r²SCAN single point with density of states (28 atoms, 75 k-points, 405-point k-mesh for the density of states): 1.7 min on 16 vCPUs (AMD EPYC)."]}}